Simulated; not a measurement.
{"material": "amorphous SiO₂/largely crystalline HfO₂ with an oxide layer of 50% Dy and 50% Nd", "family": "dipole layers between amorphous silica and largely crystalline hafnia", "design": {"dopant": "Dy", "codopant": "Nd", "share": 50}, "added_cations_1e14_per_cm2": {"Dy": 3.63, "Nd": 3.63}, "method": "Learned potentials made this structure. NEP89 quenched the two films, and PET-MAD relaxed them, and then, with every mass set to 25 u, melted the middle of the stack at 5000 K, held it at 3200 K for 4.5 ps, cooled it to 1400 K in 9 ps and then to 100 K, and relaxed it. r²SCAN in our DFT code at 500 eV (PAW, Γ point, dipole correction) then relaxed it for up to 12 steps, towards 0.12 eV/Å. Atoms tagged 0 stayed where the potentials put them, and those tagged 2 moved as one body. The undoped stacks' and crystalline oxides' values were calculated beforehand in our DFT code, with the same PAW files. A threshold shift is the vacuum step of a blank, which is the same stack with a layer of HfO₂, less this stack's. The learned potential is poor for open 4f shells, so it melted Y in place of Dy, and only the DFT relaxation tells the two apart. There Dy is trivalent, with its 4f electrons held in the core, so their levels are left out of the gap. The learned potential is poor for open 4f shells, so it melted La in place of Nd, and only the DFT relaxation tells the two apart. There Nd is trivalent, with its 4f electrons held in the core, so their levels are left out of the gap.", "check_against_measurements": "This method missed its check: for six elements, differences between mean shifts were 0.32 V off, where 0.25 was allowed and predicting no change gives 0.44. That supports a large change's direction, and not its size. The other quantities are unchecked. Measured with Dy alone, in other stacks: about −0.25 V from a 1 nm cap, of which an unknown share reached the interface (Van Elshocht et al., Journal of Vacuum Science and Technology B 27, 209, 2009). No measured shift was compared for Nd.", "limits": "There is no silicon channel, gate metal or fixed charge, and the layer was put at the interface by hand. The potentials have no explicit long-range electrostatics. PET-MAD's energies favour large dipoles more than r²SCAN's do, so it probably exaggerates differences between layers. The slab's free faces can set its gap. The melt's height is fixed by an assumed volume for each oxide, which the added thickness mostly repeats.", "note": "This is one small glass. Its step scatters from glass to glass by 0.6 to 1.2 V, depending on the layer, so only the mean of many is a prediction. A state's shares are as our DFT code divides it among the atoms, and another division would give other shares.", "caution": "Some of these results are doubtful; see the notes after them.", "zero_of_the_shifts": "The blank only adds HfO₂ to HfO₂, which should shift nothing, yet its vacuum step lies 0.26 ± 0.05 V from that of the stack with no layer, for an unknown cause. So the zero of these shifts is unsure by about that much, and those from the blank were mostly more negative than the measured ones.", "threshold_shift_of_all_cells_V": {"mean": -0.592, "standard_error": 0.069, "cells": 128, "mean_from_the_stack_with_no_layer": -0.327}, "r2SCAN": {"vacuum_step_hafnia_less_silica_eV": -0.997, "slab_gap_eV": 4.344, "highest_filled_state_shares": {"O": 0.96, "Si": 0.0, "Hf": 0.04, "Dy": 0.0, "Nd": 0.0}, "lowest_empty_state_shares": {"O": 0.52, "Si": 0.02, "Hf": 0.33, "Dy": 0.1, "Nd": 0.03}, "threshold_shift_V": -0.354, "largest_force_left_eV_per_angstrom": 0.116, "dopants": {"Dy": {"effective_coordination_number": 5.24, "oxygen_bond_angstrom": 2.247, "share_of_its_oxygens_on_Si": 0.5, "share_of_its_oxygens_on_Hf": 0.5}, "Nd": {"effective_coordination_number": 4.82, "oxygen_bond_angstrom": 2.353, "share_of_its_oxygens_on_Si": 0.47, "share_of_its_oxygens_on_Hf": 0.53}}, "Si_O_Si_bridges": 41, "oxygens_on_one_Si": 14, "O_O_bonds": 0}, "structure_from_the_learned_potentials": {"cell_angstrom": [10.5, 10.5, 29.0], "elements": "O O O O Si O O Si O Si O Si O O O O O Si Si O O Si Si Si O Si O O O Si O O O Si Si O O O Si O Si O O Si O Si O O Si O O O O O Si O O O O O O Si O Si Si O O O Si O O Si O O Hf O O O O O Hf O Hf Hf O O O Hf Hf O Hf Hf O O Hf Hf O O O O O O O O O Hf O O Hf Hf O O O O O O O Hf O O O Hf Hf Hf O Hf Hf O O O Hf O O O Hf O O O Hf O Hf O Hf O O Dy Nd Dy Dy O O O O O O O Dy Nd Nd O O O Nd O", "tags": "11101010110011101010101001111111010100000111000000000001100111001111000111221212221211212222211111112212122121221211212111211122221221122111212211111111111111111111", "positions_angstrom": [[3.493, 5.416, 11.813], [7.699, 8.111, 9.84], [6.29, 6.618, 15.964], [5.884, 2.443, 5.586], [9.913, 2.577, 10.599], [0.564, 1.267, 5.502], [4.797, 1.687, 12.161], [8.22, 1.629, 8.387], [8.895, 5.923, 9.282], [4.36, 5.272, 10.425], [4.979, 0.571, 7.352], [3.121, 4.092, 7.769], [7.388, 0.631, 11.98], [0.462, 8.678, 10.138], [10.175, 6.62, 11.531], [8.508, 2.124, 5.347], [9.48, 9.019, 12.37], [9.2, 8.319, 5.964], [1.428, 7.899, 9.081], [8.0, 7.351, 5.358], [5.667, 0.803, 9.993], [5.835, 0.018, 8.605], [7.493, 6.902, 14.87], [1.862, 1.843, 8.864], [3.276, 1.653, 5.718], [4.366, 7.831, 9.12], [8.505, 2.214, 9.864], [3.397, 4.854, 9.186], [2.787, 3.088, 12.667], [3.543, 4.512, 13.164], [10.251, 4.172, 10.59], [1.014, 6.304, 9.276], [7.012, 6.582, 7.635], [10.251, 5.75, 10.15], [3.934, 6.487, 6.256], [2.908, 8.264, 9.644], [9.583, 1.3, 7.583], [5.411, 6.386, 5.562], [4.66, 1.943, 6.536], [0.157, 7.94, 5.314], [6.974, 6.236, 6.034], [1.51, 8.312, 12.658], [2.986, 1.875, 10.106], [8.369, 1.536, 12.979], [1.915, 0.639, 7.772], [9.534, 1.0, 5.98], [1.792, 3.168, 7.901], [2.84, 7.321, 5.397], [8.152, 7.243, 8.595], [7.395, 0.229, 8.198], [2.162, 9.77, 5.511], [4.149, 7.168, 7.698], [7.429, 4.682, 5.715], [3.195, 5.057, 6.481], [1.643, 8.293, 5.894], [5.454, 9.573, 12.143], [4.984, 6.769, 10.166], [9.048, 9.944, 5.713], [7.467, 2.858, 7.628], [7.428, 2.805, 13.365], [5.626, 4.334, 10.698], [5.77, 0.535, 11.585], [4.41, 3.12, 7.626], [1.981, 0.748, 6.127], [3.192, 1.758, 11.752], [0.543, 1.772, 9.81], [5.39, 9.025, 8.886], [2.398, 0.571, 12.469], [7.337, 3.072, 6.02], [9.196, 7.953, 7.567], [1.437, 8.235, 7.491], [0.2, 8.218, 11.723], [3.574, 8.2, 15.037], [0.372, 8.672, 20.036], [2.184, 0.61, 23.258], [0.432, 7.008, 23.682], [2.096, 1.113, 17.754], [2.188, 9.856, 21.673], [7.318, 0.594, 19.339], [5.685, 9.864, 21.67], [9.183, 0.611, 23.256], [5.684, 7.337, 21.871], [0.476, 7.433, 18.382], [5.684, 0.614, 23.254], [7.313, 5.816, 19.288], [5.712, 3.096, 18.216], [5.684, 2.087, 21.864], [9.184, 10.05, 19.493], [7.435, 8.45, 22.154], [7.435, 4.568, 23.627], [5.684, 5.863, 23.258], [0.436, 3.196, 22.156], [3.936, 4.567, 23.63], [0.351, 3.425, 20.01], [9.237, 4.397, 16.265], [2.51, 9.542, 13.891], [0.217, 3.057, 16.122], [7.544, 3.412, 16.19], [0.439, 5.985, 19.828], [2.083, 3.571, 18.137], [0.434, 4.566, 23.627], [9.185, 7.332, 21.861], [1.09, 10.288, 15.023], [7.437, 7.01, 23.68], [7.492, 8.636, 19.957], [7.435, 3.2, 22.153], [2.184, 7.329, 21.867], [9.416, 5.975, 17.644], [3.933, 8.448, 22.157], [9.17, 4.817, 19.611], [7.435, 9.818, 23.628], [0.433, 9.816, 23.624], [7.52, 3.397, 20.058], [2.184, 2.079, 21.866], [1.896, 6.16, 17.725], [3.89, 8.77, 20.064], [3.932, 7.009, 23.686], [5.736, 4.571, 19.6], [9.186, 2.082, 21.866], [3.96, 2.886, 16.207], [4.171, 0.628, 19.128], [0.435, 2.221, 18.319], [3.934, 3.2, 22.155], [3.748, 2.373, 18.166], [3.858, 3.441, 20.031], [2.256, 10.029, 19.385], [2.184, 5.86, 23.259], [5.684, 4.615, 21.672], [3.934, 1.759, 23.682], [3.936, 9.817, 23.631], [7.474, 2.067, 17.939], [7.433, 1.761, 23.679], [9.182, 9.86, 21.67], [8.704, 0.73, 14.299], [5.635, 9.752, 19.544], [9.185, 4.609, 21.669], [0.434, 1.757, 23.685], [9.147, 3.426, 18.137], [2.297, 5.001, 19.47], [5.749, 8.806, 17.787], [9.184, 5.862, 23.253], [3.955, 0.454, 14.745], [0.435, 8.445, 22.153], [2.187, 4.608, 21.674], [6.973, 7.011, 13.319], [5.834, 2.555, 15.058], [3.671, 6.193, 16.257], [7.473, 8.639, 11.846], [7.49, 7.466, 17.884], [0.432, 0.678, 19.672], [4.216, 5.649, 18.801], [5.106, 4.279, 13.633], [9.667, 2.109, 12.14], [9.366, 8.743, 17.876], [6.5, 0.973, 16.518], [9.329, 0.899, 17.655], [9.562, 10.037, 15.814], [7.042, 4.771, 12.28], [2.09, 2.136, 15.025], [8.605, 5.705, 14.843], [8.039, 8.353, 15.446], [1.857, 8.823, 17.93], [5.486, 9.475, 15.571], [2.722, 4.931, 14.475]]}, "structure_after_r2SCAN": {"cell_angstrom": [10.5, 10.5, 29.0], "elements": "O O O O Si O O Si O Si O Si O O O O O Si Si O O Si Si Si O Si O O O Si O O O Si Si O O O Si O Si O O Si O Si O O Si O O O O O Si O O O O O O Si O Si Si O O O Si O O Si O O Hf O O O O O Hf O Hf Hf O O O Hf Hf O Hf Hf O O Hf Hf O O O O O O O O O Hf O O Hf Hf O O O O O O O Hf O O O Hf Hf Hf O Hf Hf O O O Hf O O O Hf O O O Hf O Hf O Hf O O Dy Nd Dy Dy O O O O O O O Dy Nd Nd O O O Nd O", "tags": "11101010110011101010101001111111010100000111000000000001100111001111000111221212221211212222211111112212122121221211212111211122221221122111212211111111111111111111", "positions_angstrom": [[3.344, 5.479, 11.661], [7.71, 8.141, 9.819], [6.088, 6.569, 15.544], [5.884, 2.443, 5.586], [9.946, 2.584, 10.584], [0.564, 1.267, 5.502], [4.827, 1.746, 12.132], [8.22, 1.629, 8.387], [8.868, 5.908, 9.278], [4.281, 5.291, 10.342], [4.979, 0.571, 7.352], [3.121, 4.092, 7.769], [7.439, 0.653, 11.749], [0.421, 8.691, 10.082], [10.131, 6.632, 11.494], [8.508, 2.124, 5.347], [9.55, 9.021, 12.408], [9.2, 8.319, 5.964], [1.42, 7.9, 9.071], [8.0, 7.351, 5.358], [5.575, 0.782, 9.983], [5.835, 0.018, 8.605], [7.256, 6.828, 14.432], [1.862, 1.843, 8.864], [3.276, 1.653, 5.718], [4.364, 7.833, 9.114], [8.537, 2.245, 9.844], [3.304, 4.936, 9.118], [2.758, 3.112, 12.554], [3.436, 4.602, 13.012], [10.274, 4.174, 10.57], [0.984, 6.314, 9.253], [7.012, 6.582, 7.635], [10.237, 5.749, 10.13], [3.934, 6.487, 6.256], [2.903, 8.26, 9.642], [9.583, 1.3, 7.583], [5.411, 6.386, 5.562], [4.66, 1.943, 6.536], [0.157, 7.94, 5.314], [6.974, 6.236, 6.034], [1.577, 8.245, 12.478], [3.054, 1.959, 10.006], [8.325, 1.565, 12.826], [1.915, 0.639, 7.772], [9.534, 1.0, 5.98], [1.792, 3.168, 7.901], [2.84, 7.321, 5.397], [8.152, 7.243, 8.595], [7.395, 0.229, 8.198], [2.162, 9.77, 5.511], [4.149, 7.168, 7.698], [7.429, 4.682, 5.715], [3.195, 5.057, 6.481], [1.643, 8.293, 5.894], [5.53, 9.669, 12.3], [4.994, 6.755, 10.13], [9.048, 9.944, 5.713], [7.467, 2.858, 7.628], [7.374, 2.836, 13.087], [5.449, 4.24, 10.555], [5.792, 0.568, 11.559], [4.41, 3.12, 7.626], [1.981, 0.748, 6.127], [3.225, 1.816, 11.632], [0.575, 1.75, 9.832], [5.394, 9.023, 8.888], [2.376, 0.604, 12.209], [7.337, 3.072, 6.02], [9.196, 7.953, 7.567], [1.437, 8.235, 7.491], [0.208, 8.202, 11.662], [3.523, 8.249, 14.752], [0.078, 8.571, 19.492], [1.867, 0.516, 22.704], [0.114, 6.914, 23.129], [1.796, 1.06, 17.188], [1.87, 9.762, 21.12], [7.019, 0.495, 18.837], [5.368, 9.77, 21.117], [8.866, 0.517, 22.702], [5.367, 7.243, 21.318], [0.141, 7.319, 17.869], [5.367, 0.519, 22.701], [7.03, 5.708, 18.796], [5.406, 2.96, 17.74], [5.367, 1.993, 21.311], [8.872, 9.965, 18.964], [7.118, 8.356, 21.6], [7.118, 4.474, 23.074], [5.367, 5.769, 22.706], [0.119, 3.102, 21.602], [3.618, 4.473, 23.077], [0.049, 3.326, 19.484], [8.907, 4.275, 15.746], [2.487, 9.586, 13.647], [-0.11, 2.968, 15.566], [7.198, 3.347, 15.756], [0.119, 5.878, 19.314], [1.759, 3.504, 17.605], [0.117, 4.472, 23.074], [8.868, 7.238, 21.308], [0.981, 10.36, 14.625], [7.12, 6.916, 23.128], [7.172, 8.54, 19.428], [7.118, 3.106, 21.6], [1.867, 7.235, 21.314], [9.119, 5.885, 17.111], [3.616, 8.354, 21.604], [8.876, 4.716, 19.077], [7.118, 9.724, 23.076], [0.116, 9.722, 23.071], [7.23, 3.286, 19.503], [1.867, 1.985, 21.313], [1.664, 6.157, 17.292], [3.555, 8.671, 19.485], [3.615, 6.915, 23.132], [5.448, 4.464, 19.068], [8.868, 1.988, 21.313], [3.671, 2.864, 15.744], [3.841, 0.534, 18.584], [0.136, 2.125, 17.81], [3.617, 3.105, 21.602], [3.444, 2.303, 17.656], [3.543, 3.377, 19.491], [1.93, 9.927, 18.799], [1.867, 5.765, 22.706], [5.367, 4.521, 21.119], [3.617, 1.665, 23.128], [3.619, 9.723, 23.078], [7.192, 1.984, 17.447], [7.116, 1.666, 23.126], [8.865, 9.766, 21.118], [8.485, 0.699, 14.132], [5.312, 9.68, 18.992], [8.868, 4.515, 21.116], [0.117, 1.663, 23.132], [8.882, 3.328, 17.61], [1.995, 4.92, 18.938], [5.468, 8.716, 17.26], [8.867, 5.768, 22.7], [3.875, 0.486, 14.427], [0.118, 8.351, 21.6], [1.87, 4.514, 21.121], [6.719, 6.954, 12.894], [5.469, 2.414, 14.595], [3.538, 6.296, 15.934], [7.54, 8.697, 11.815], [7.192, 7.368, 17.442], [0.153, 0.582, 19.149], [3.973, 5.561, 18.256], [5.001, 4.374, 13.435], [9.723, 2.081, 12.12], [9.027, 8.638, 17.369], [6.208, 0.895, 16.074], [9.05, 0.783, 17.173], [9.497, 9.866, 15.39], [6.918, 4.773, 12.057], [1.806, 2.099, 14.653], [8.326, 5.604, 14.315], [7.822, 8.309, 14.87], [1.388, 8.818, 17.298], [5.463, 9.449, 15.066], [2.565, 5.072, 14.255]]}, "notes_on_the_results": {"known_limit": "Where our DFT code holds a lanthanide's 4f shell in the core, it uses pslibrary's PAW files with an added f projector. That projector was set by agreement with VASP, so a repeat in VASP isn't wholly independent. "}, "run_times": ["melt and quench of 2 cells with the learned potential PET-MAD, 64 runs (164 atoms): 3,372 to 6,911 s each on 4 vCPUs (AMD EPYC).", "r²SCAN relaxation in our DFT code, 128 runs (164 atoms): 130 to 1,704 s each on 16 vCPUs (AMD EPYC, Intel Xeon).", "HSE06 single point in our DFT code, 4 runs (164 atoms): 450 to 790 s each on 16 vCPUs (AMD EPYC)."]}